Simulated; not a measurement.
{"subject": "Diffusion of one Au adatom on monolayer MoTe₂", "series": ["Adatoms on monolayer MoTe₂, in which the adatom changes", "Au adatoms on free-standing monolayers, in which the monolayer changes"], "substrate": "The cell has Mo₁₆Te₃₂ and one adatom, in 14.16 × 14.16 Å at 60°, and is 19.1 Å high. The sheet is free-standing, with no atom held, and its unstrained r²SCAN+rVV10 lattice constant is 3.540 Å. The clean slab was relaxed in each semilocal method, also from one random shake, which found nothing lower by over 0.02 eV.", "method": {"r²SCAN+rVV10": "Plane-wave PAW in the DFT code, with a cutoff of 450 eV (the middle of a smooth one), 2 × 2 k-points centred on Γ, Gaussian smearing of 0.01 eV extrapolated to zero, and a dipole correction. Spin is collinear, with a free moment. Each site and saddle is converged to 0.03 eV/Å on DFT's own forces, and each saddle's DFT curvature along its path is negative or nearly zero, unless a doubt says otherwise. Forces had an SCF tolerance of 1e-6 eV an atom, which is looser than the default. Each energy had the default, and the program's search for lower electronic states.", "rev-vdW-DF2": "Converged in the same way at its own lattice constant (-0.0%), with a cutoff of 420 eV. Its points began at r²SCAN+rVV10's, and it had no search of its own for other sites or paths.", "PBEsol": "Converged in the same way at its own lattice constant (-1.4%), with a cutoff of 420 eV. Its points began at r²SCAN+rVV10's, and it had no search of its own for other sites or paths.", "HSE06+D3(BJ)": "Single points on r²SCAN+rVV10's structures, at 420 eV, with the search for lower electronic states. D3 has its published weights, under which its coefficients can jump along a path, so the barriers are HSE06's without it. Only each route's highest saddle was repeated.", "search": "The learned potential PET-MAD-S v1.6.0, corrected to this case's 14 r²SCAN+rVV10 points, proposed the structures. From 8 unlike places it found 2 sites and traced 2 paths between sites. Exchange with the surface's atoms isn't covered. Every energy here is DFT's, but which sites a saddle joins, and the stability of each point in other directions, rest on that corrected potential.", "left_out": "The energies have no zero-point or thermal part, and no spin–orbit coupling. The cell is neutral, and the surface has no defects but those named."}, "known_errors": ["Against 87 measured barriers on flat faces, mostly of metals, r²SCAN+rVV10's median error is 26% (0.08 eV), more often too high than too low, which misses our mark of 20%. Between cases that share an adatom or a substrate and differ by over 0.1 eV, it has the right order in 169 of 186 pairs, with a mean error of 47% of the mean difference. The measurements have errors too, and those of different laboratories sometimes differ severalfold. Only 9 of them aren't on metals (Ge(001), Si(001), TiO2(110), graphene), and there the median error is 31% (0.09 eV), or 26% in PBEsol.", "Against 26 measured adsorption energies of metal atoms, nearly all on metals, r²SCAN+rVV10's median error is 26% (0.53 eV; always guessing the measured median gives 15%), and it binds too strongly in 21. That misses our mark of 10%.", "A harder search from other starts, begun on another potential, was made for 10 random cases of this sort. It changed 1 of 8 barriers by over 0.03 eV (+0.03 eV), and 1 more had a value in only one of the searches. Rearranged structures are only met by chance, and it met one over 0.1 eV below the usual search's lowest in none of those cases. In one its lowest site was 0.4 eV (15%) higher.", "In 5 random cases on sheets, a wider cell changed barriers by a mean of 0.01 eV (2% of their mean size) and at most 0.02 eV, and adsorption energies by a mean of 0.03 eV (1% of their mean size) and at most 0.08 eV. In 1 case the larger cell gave no barrier."], "meanings": "An adsorption energy is from the clean slab and the free atom, and is negative where the atom binds. A barrier for hopping is the highest saddle on the lowest route that was found from the adatom's lowest site to a copy of it, less that site's energy. A structure counts as rearranged, and not as a site, if an atom of the slab has left its place, or if the adatom lies over 2 Å below where it would touch the slab from above (by covalent radii).", "energies_eV": {"barrier for hopping, in the easiest direction": {"r²SCAN+rVV10": 0.152, "rev-vdW-DF2": 0.145, "PBEsol": 0.153, "HSE06": 0.14}, "adsorption energy": {"r²SCAN+rVV10": -1.392, "rev-vdW-DF2": -1.271, "PBEsol": -1.488, "HSE06+D3(BJ)": -1.381}}, "agreement_between_methods": ["The barrier for hopping spans 0.013 eV among these 4 methods, or 9% of their mean size.", "The adsorption energy spans 0.217 eV among these 4 methods, or 16% of their mean size.", "They agree on the sign of each energy that more than one of them gives."], "rates_per_second": {"about": "At 25, 100, 250 and 400 °C, for crossing one copy of that saddle from the site that its barrier counts from, by transition-state theory with no tunnelling or recrossing. Every method takes r²SCAN+rVV10's prefactors, which treat the adatom alone, on a held slab, as a quantum harmonic oscillator. The prefactors haven't been checked against measurements, and an error of 0.1 eV in a barrier changes a rate 49-fold at 25 °C and 5.6-fold at 400 °C.", "hopping, in the easiest direction": {"prefactor": "1.6e12, 1.6e12, 1.6e12, 1.6e12 (from vibrations of 0.8, 0.9 and 2.1 THz at the site, and 0.5 and 1.9 THz across the saddle)", "note": "The barrier is under 3 kT from 400 °C in r²SCAN+rVV10, rev-vdW-DF2, PBEsol and HSE06. The motion is then no longer by separate hops, and the rate is only a scale.", "r²SCAN+rVV10": "4.2e9, 1.4e10, 5.4e10, 1.1e11", "rev-vdW-DF2": "5.6e9, 1.7e10, 6.3e10, 1.3e11", "PBEsol": "4.1e9, 1.3e10, 5.3e10, 1.1e11", "HSE06": "6.7e9, 2.0e10, 7.0e10, 1.4e11", "fastest_over_slowest": "1.7, 1.5, 1.3, 1.3"}}, "routes_in_r²SCAN+rVV10": {"barrier for hopping, in the easiest direction": "Routes of this height span the whole plane. On the corrected potential one of them has 2 moves, of 2.0 and 2.0 Å, and advances by (-3.5, 0.0) Å."}, "sites_and_saddles_in_r²SCAN+rVV10": {"lowest site": {"place": "a hexagon's centre", "nearest_neighbours_A": "2 Te at 2.85, 1 Te at 2.88", "height_over_the_clean_slab's_outermost_atom_A": 2.0, "most_displaced_atom_of_the_slab": "Mo, by 0.04 Å", "adatom's_Bader_charge_e": -0.23, "adatom's_Hirshfeld_moment_muB": 0.37, "cell's_moment_muB": 1.0, "highest_filled_and_lowest_empty_level_at_the_sampled_k_points_from_the_vacuum_eV": {"r²SCAN+rVV10": [-4.77, -4.41], "HSE06+D3(BJ)": [-4.77, -4.13]}, "atoms_around_the_adatom_A": "Au 0.00 0.00 0.00; Te -1.78 -1.00 -1.99; Te 1.79 -1.00 -1.99; Te 0.01 2.09 -1.98; Mo 0.01 -2.01 -3.77; Mo -1.76 1.06 -3.77; Mo 1.77 1.06 -3.77"}, "saddle of the hop": {"energy_over_the_lowest_site_eV": 0.152, "place": "0.2 Å from the site above Mo", "nearest_neighbours_A": "1 Te at 2.78, 1 Te at 2.90, 1 Te at 2.98", "height_over_the_clean_slab's_outermost_atom_A": 2.02, "most_displaced_atom_of_the_slab": "Te, by 0.02 Å", "adatom's_Bader_charge_e": -0.23, "adatom's_Hirshfeld_moment_muB": 0.48, "cell's_moment_muB": 1.0, "highest_filled_and_lowest_empty_level_at_the_sampled_k_points_from_the_vacuum_eV": {"r²SCAN+rVV10": [-4.87, -4.48], "HSE06+D3(BJ)": [-4.83, -4.18]}, "adatom's_rough_share_of_the_motion_along_the_path": 0.96, "atoms_around_the_adatom_A": "Au 0.00 0.00 0.00; Te 1.67 0.88 -2.03; Te -1.89 0.87 -2.01; Te -0.11 -2.20 -2.01; Mo -0.12 -0.16 -3.81; Te -0.11 3.95 -2.01"}}, "clean_surface": {"band_edges_on_a_Γ_centred_3x3_mesh_from_the_vacuum_eV": {"r²SCAN+rVV10": [-5.07, -3.9], "HSE06+D3(BJ)": [-5.21, -3.7]}, "the_same_at_the_k_points_of_the_adatom's_runs,_which_can_miss_the_edges": {"r²SCAN+rVV10": [-5.17, -3.78], "HSE06+D3(BJ)": [-5.31, -3.57]}}, "free_atom": {"moment_muB": {"r²SCAN+rVV10": 1.0, "rev-vdW-DF2": 1.0, "PBEsol": 1.0, "HSE06+D3(BJ)": 1.0}}, "run_times": ["r²SCAN+rVV10 scan of a sheet's lattice constant in the DFT code (3 atoms): 17 s on 8 vCPUs (AMD EPYC).", "r²SCAN+rVV10 relaxation of a clean slab (48 atoms): 219 s on 16 vCPUs (AMD EPYC).", "search for sites and paths on the learned potential PET-MAD-S v1.6.0 (49 atoms): 73 s on 8 vCPUs (AMD EPYC).", "r²SCAN+rVV10 single points that steer the search in the DFT code, 4 runs (49 atoms): 12 s each on one H100.", "search for sites and paths on the learned potential PET-MAD-S v1.6.0, corrected to the DFT points so far, 3 runs (49 atoms): 58 to 228 s each on 8 vCPUs (AMD EPYC, Intel Xeon).", "r²SCAN+rVV10 points that settle a minimum, and its search for lower states, in the DFT code, 2 runs (49 atoms): 34 to 36 s each on one H100.", "r²SCAN+rVV10 points that settle a saddle, and its search for lower states, in the DFT code (49 atoms): 57 s on one H100.", "r²SCAN+rVV10 single point of a clean slab, with the search for lower states, in the DFT code (48 atoms): 441 s on 16 vCPUs (Intel Xeon).", "r²SCAN+rVV10 states of a free atom in the DFT code (1 atoms): 21 s on 8 vCPUs (AMD EPYC).", "r²SCAN+rVV10 single point of a clean slab, for its band edges, in the DFT code (48 atoms): 10 s on 32 vCPUs (Intel Xeon).", "r²SCAN+rVV10 single points for the adatom's vibrations in the DFT code, 2 runs (49 atoms): 24 to 37 s each on one H100.", "rev-vdW-DF2 scan of a sheet's lattice constant in the DFT code (3 atoms): 22 s on 8 vCPUs (AMD EPYC).", "rev-vdW-DF2 relaxation of a clean slab, 2 runs (48 atoms): 20 to 241 s each on 16 vCPUs (Intel Xeon 6975P-C, Intel Xeon Platinum 8488C).", "rev-vdW-DF2 single point of a clean slab, with the search for lower states, in the DFT code (48 atoms): 79 s on 16 vCPUs (AMD EPYC).", "rev-vdW-DF2 states of a free atom in the DFT code (1 atoms): 17 s on 8 vCPUs (AMD EPYC).", "rev-vdW-DF2 points that settle a minimum, and its search for lower states, in the DFT code, 2 runs (49 atoms): 27 to 32 s each on one H100.", "rev-vdW-DF2 points that settle a saddle, and its search for lower states, in the DFT code (49 atoms): 39 s on one H100.", "PBEsol scan of a sheet's lattice constant in the DFT code (3 atoms): 17 s on 8 vCPUs (AMD EPYC).", "PBEsol relaxation of a clean slab, 2 runs (48 atoms): 15 to 191 s each on 16 vCPUs (AMD EPYC, Intel Xeon).", "PBEsol single point of a clean slab, with the search for lower states, in the DFT code (48 atoms): 82 s on 16 vCPUs (Intel Xeon).", "PBEsol states of a free atom in the DFT code (1 atoms): 10 s on 8 vCPUs (AMD EPYC).", "PBEsol points that settle a minimum, and its search for lower states, in the DFT code, 2 runs (49 atoms): 21 to 28 s each on one H100.", "PBEsol points that settle a saddle, and its search for lower states, in the DFT code (49 atoms): 32 s on one H100.", "HSE06+D3(BJ) single point of a clean slab, with the search for lower states, in the DFT code (48 atoms): 46 s on one H100.", "HSE06+D3(BJ) states of a free atom in the DFT code (1 atoms): 19 s on 8 vCPUs (AMD EPYC).", "HSE06+D3(BJ) single point of a clean slab, for its band edges, in the DFT code (48 atoms): 9 s on one H100.", "HSE06+D3(BJ) single points, with the search for lower states, in the DFT code (49 atoms): 98 s on one H100."]}